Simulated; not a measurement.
{"formula": "BaPt2AlSn", "space_group": "P2_1/m", "property": "relaxed structure and formation energy", "method": {"name": "r²SCAN", "program": "our DFT code", "known_error": "On alloys and other crystals with few anions or none in our tests, it missed measured formation enthalpies by 0.05 eV per atom and volumes by 1.5% on average. Its competing phases and elements may have used any of our builds. Put on one zero, their energies agreed within 0.13 meV per atom in nine of ten, but about one magnetic run in fifty ended in another state."}, "notes": ["The values with spin–orbit coupling rest on a further run, with no atom moved. All the others leave it out. In our tests on six compounds, our DFT code and VASP differed by 0.01 eV per atom on average in the coupling's effect on the formation energy.", "The hull is built from a list of measured and predicted phases of these elements, in the same method. Most of those were relaxed by a learned potential and then loosely by DFT, which in a few left the potential's cell as it was.", "In our tests the cohesive energies of 22 transition metals missed by 0.4 eV per atom on average, and a compound carries its elements' errors in proportion.", "The states at the Fermi level are averaged over about 0.1 eV.", "A label such as Pt1 counts that element's sites, in the structure's order.", "The formation energy is relative to bcc Ba, fcc Pt, fcc Al and grey Sn.", "Our list of phases has no other structure of this formula, so none was compared.", "r²SCAN puts grey tin, the reference for Sn, about 0.1 eV per atom too far below white tin, the metal (against the real difference in Mehl et al., arXiv:2010.07168). So a metal's formation energy can be about 0.1 eV too high for each Sn atom, as our fit to measured intermetallics also finds, with a wide scatter. That changes its energy above the hull only where elemental Sn is a competing phase."], "structure": {"cell": {"a": 4.704, "b": 4.573, "c": 10.649, "beta": 91.74}, "sites": [["Ba", "2e", 0.2328, 0.25, 0.2528], ["Pt", "2e", 0.2631, 0.25, 0.6085], ["Pt", "2e", 0.8052, 0.25, 0.0014], ["Al", "2e", 0.7553, 0.25, 0.5005], ["Sn", "2e", 0.2954, 0.25, 0.8764]], "relaxed_in": "r²SCAN", "before_relaxation": {"source": "a guess, made by putting other elements into a known structure and scaling its cell", "space_group": "P2_1/m", "cell": {"a": 4.769, "b": 4.593, "c": 10.408, "beta": 92.53}, "sites": [["Ba", "2e", 0.2349, 0.25, 0.2445], ["Pt", "2e", 0.2682, 0.25, 0.6338], ["Pt", "2e", 0.8174, 0.25, 0.0024], ["Al", "2e", 0.755, 0.25, 0.5028], ["Sn", "2e", 0.3051, 0.25, 0.8878]]}}, "values": {"formation_energy_eV_per_atom": -0.885, "energy_above_hull_meV_per_atom": 137, "cohesive_energy_eV_per_atom": 4.93, "band_gap_eV": 0.0, "states_at_fermi_level_per_eV_per_atom": 0.63, "unenhanced_sommerfeld_coefficient_mJ_per_K2_per_mol_of_atoms": 1.47, "density_g_per_cm3": 9.76, "volume_Å3_per_atom": 22.9, "magnetic_order": "none", "formation_energy_with_spin_orbit_eV_per_atom": -0.858, "band_gap_with_spin_orbit_eV": 0.0, "states_at_fermi_level_with_spin_orbit_per_eV_per_atom": 0.59, "dimensions_of_bonding": 3, "is_polar": false, "nearest_neighbours_Å": {"Pt–Al": 2.56, "Pt–Sn": 2.68, "Ba–Pt": 3.3}, "neighbours": {"Ba": "9 Pt at 3.30 to 3.85 Å, 4 Al (2 at 3.48, 1 at 3.52 and 1 at 3.55 Å) and 4 Sn (2 at 3.50 and 2 at 3.62 Å) [1 more Sn at 4.03 Å]", "Pt1": "4 Al (2 at 2.56 and 2 at 2.62 Å), 1 Sn at 2.85 Å and 4 Ba (2 at 3.58 and 2 at 3.61 Å)", "Pt2": "4 Sn (2 at 2.68, 1 at 2.70 and 1 at 2.71 Å), 2 Pt at 2.93 Å and 4 Ba (1 at 3.30, 2 at 3.54 and 1 at 3.85 Å) [2 more Pt at 3.67 Å]", "Al": "4 Pt (2 at 2.56 and 2 at 2.62 Å), 4 Al (2 at 3.25 and 2 at 3.32 Å) and 4 Ba (2 at 3.48, 1 at 3.52 and 1 at 3.55 Å)", "Sn": "5 Pt at 2.68 to 2.85 Å and 4 Ba (2 at 3.50 and 2 at 3.62 Å) [1 more Ba at 4.03 Å]"}, "shortest_distances_of_other_pairs_Å": {"Sn–Sn": 3.94}, "lowest_mixture_of_other_formulas": [{"formula": "BaPtSn", "space_group": "P2_13", "share_of_atoms": 0.6, "formation_energy_eV_per_atom": -0.963, "structure_is_by_analogy": true}, {"formula": "PtAl", "space_group": "P2_13", "share_of_atoms": 0.4, "formation_energy_eV_per_atom": -1.11, "structure_is_from": "the Materials Project"}], "energy_above_that_mixture_meV_per_atom": 137}, "notes_on_the_results": {"notes": ["DFT reaches this structure both by itself and after a learned potential has taken the relaxation's first steps. No distortion of lower symmetry was looked for, except any that an order of spins or orbitals brings, so the crystal may be unstable against one.", "No lower state came from starting with parallel spins."]}, "run_times": {"relaxation_and_ground_state": ["The learned potential PET-MAD, first guess at the structure, which DFT may not use (10 atoms): 10 s on 4 vCPUs (AMD EPYC).", "Our DFT code, r²SCAN single point, 3 runs (10 atoms): from 14 s (144 k-points, light settings) to 21 s (50 k-points, spin-polarised) on 4 vCPUs (AMD EPYC), summing to 50 s.", "Our DFT code, r²SCAN single point, 3 runs (10 atoms): from 9 s (144 k-points, spin-polarised, light settings) to 16 s (384 k-points) on 16 vCPUs (AMD EPYC), summing to 38 s.", "Our DFT code, r²SCAN relaxation, 2 runs (10 atoms): 9 s (64 k-points, 6 steps) and 15 s (168 k-points, 7 steps) on 16 vCPUs (AMD EPYC).", "Our DFT code, r²SCAN single point with band energies (10 atoms, 196 k-points, bands at 283 k-points): 16 s on 16 vCPUs (AMD EPYC).", "Our DFT code, r²SCAN single point with density of states (10 atoms, 96 k-points, 768-point k-mesh for the density of states): 13 s on 16 vCPUs (AMD EPYC).", "Our DFT code, r²SCAN+SOC single point with density of states (10 atoms, 96 k-points, 768-point k-mesh for the density of states): 42 s on 16 vCPUs (AMD EPYC).", "Together these used 39 vCPU-minutes."]}}